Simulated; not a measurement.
{"formula": "Y2GeSi2", "space_group": "Immm", "property": "orbital make-up of the electronic states", "method": {"name": "r²SCAN, with Löwdin's projections of the states", "program": "our DFT code", "known_error": "In our tests on 61 crystals, our DFT code and VASP agreed within 0.05 eV on a centre and 1 point on a share nine times in ten, but another choice of orbitals often changes a share by 10 to 60% of itself, and typically moves a centre by 0.1 eV, or by 0.3 for an early metal's d and 0.7 for a metal's p."}, "notes": ["Our DFT code projects the states on free atoms' orbitals, made orthogonal by Löwdin's method, and our own script averages over energy, so counts and shares are approximate.", "A shell's centre is the mean energy of the middle 80% of its filled states, over all its element's atoms, and its marks are the means around their 10% and 90% points. Its count includes its share of the bonds, so a formally empty shell has one too.", "Energies are from the Fermi level, and states are counted down to −17 eV. A shell may have gaps between its marks, so its centre is a mean and needn't be a level. Weight in a distant band can pull a mark far out, and the centre too.", "Densities of states are of both spins, and are converged to about 5%, except beside narrow peaks and in dips. Those at the Fermi level are averaged over about 0.1 eV, so beside a steep edge they take in its tail.", "The rest of the states lies in shells that aren't named, such as most elements' outer s, or in no orbital, as between the atoms. Most metals' empty p shells aren't projected on, so their neighbours' counts and shares take in part of that weight.", "The d shell of Y is wide enough to take in part of the neighbours' states, so its weight in the filled states and at the Fermi level can be too high."], "structure": {"cell": {"a": 4.017, "b": 6.148, "c": 8.399}, "sites": [["Y", "4i", 0, 0, 0.2752], ["Ge", "2b", 0, 0.5, 0.5], ["Si", "4g", 0, 0.3063, 0]], "relaxed_in": "r²SCAN", "starting_structure": "a calculated one from the Alexandria database"}, "values": {"filled_shells": {"Y 4d": {"electrons_per_atom": 2.2, "centre_eV": -2.41, "lower_mark_eV": -7.8, "upper_mark_eV": -0.5}, "Ge 4s": {"electrons_per_atom": 1.4, "centre_eV": -8.3, "lower_mark_eV": -10.7, "upper_mark_eV": -2.2}, "Ge 4p": {"electrons_per_atom": 2.7, "centre_eV": -3.29, "lower_mark_eV": -7.3, "upper_mark_eV": -1.2}, "Si 3p": {"electrons_per_atom": 2.9, "centre_eV": -2.92, "lower_mark_eV": -7.2, "upper_mark_eV": -0.9}}, "states_at_the_fermi_level_per_eV_per_atom": 0.25, "mean_states_per_eV_per_atom_in_ranges_from_the_fermi_level": {"−1.5 to 0 eV": 0.53, "−0.3 to 0 eV": 0.31, "0 to 0.3 eV": 0.26, "0 to 1.5 eV": 0.35}, "shares_at_the_fermi_level_percent": {"Y 4d": 49, "Si 3p": 24, "Ge 4p": 10, "Ge 4s": 6, "the rest": 10}, "states_at_the_fermi_level_per_eV_per_atom_of_its_element": {"Y 4d": 0.31, "Ge 4s": 0.081, "Ge 4p": 0.13, "Si 3p": 0.15}}, "ground_state": {"method": "r²SCAN", "program": "our DFT code", "energy_above_hull_meV_per_atom": 49, "magnetic_order": "none"}, "notes_on_the_results": {"notes": ["Within 1.5 eV of the Fermi level the density of states, per eV and atom and averaged over about 0.1 eV, is highest (0.88) at −1.35 eV. It stays above half of that from −2.28 to −0.68 eV, which reaches beyond those 1.5 eV. Within 1.5 eV of the Fermi level it is lowest (0.24) at +0.05 eV."]}, "run_times": {"this_property": ["Our DFT code, r²SCAN single point with density of states (5 atoms, 11×11×11 k-mesh, 20×20×20 k-mesh for the density of states): 25 s on 16 vCPUs (Intel Xeon)."]}}